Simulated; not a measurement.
{"formula": "Sr2TiNbO6", "space_group": "P4/mmm", "property": "band gap", "method": {"name": "HSE06, without phonons or spin–orbit coupling", "program": "dft", "known_error": "In our tests HSE06 left no gap in two magnets that are measured to have one of about 1 eV or more."}, "notes": ["The calculation keeps the crystal's symmetry, so it could miss a gap that needs orbitals or charges to order, or atoms to pair.", "An atomic sphere holds only a third to three quarters of a 4d or 5d ion's spin.", "The remaining notes are on the crystal's structure and ground state.", "r²SCAN+U can choose the wrong magnetic order, or give one to a crystal that really has none."], "caution": "Some of these results are doubtful; see the notes after them.", "structure": {"cell": {"a": 3.98, "c": 7.952}, "sites": [["Sr", "2g", 0, 0, 0.2347], ["Ti", "1c", 0.5, 0.5, 0], ["Nb", "1d", 0.5, 0.5, 0.5], ["O", "2e", 0, 0.5, 0.5], ["O", "2f", 0, 0.5, 0], ["O", "2h", 0.5, 0.5, 0.2481]], "relaxed_in": "r²SCAN+U (U = 1.4 eV on Ti)", "starting_structure": "a calculated one from the Alexandria database"}, "values": {"band_gap_eV": 0.0, "sizes_of_the_largest_moments_within_atomic_spheres_μB": {"Ti": 0.17, "Nb": 0.1}}, "ground_state": {"method": "r²SCAN+U", "program": "dft", "energy_above_hull_meV_per_atom": 5, "band_gap_eV": 0.0, "magnetic_order": "ferromagnetic", "kind_of_order_is_decided_in_this_method": false}, "notes_on_the_results": {"notes": ["Neither spin has a gap at the Fermi level in HSE06.", "HSE06's state is the lower of two that were found with the d or f orbitals filled differently, by 1 meV per atom.", "The remaining notes are on the crystal's structure and ground state.", "The crystal lies 5 meV per atom above another structure of this formula, one from Alexandria in space group C2/m.", "The magnetic order is undecided, since the lowest states are too close to rank with confidence.", "The crystal comes out as a metal with its U, which suits insulators: a U favours moments, and an order of charges or orbitals that would open a gap can be missed."]}, "run_times": {"this_property": ["HSE06 single point with band energies, 2 runs (10 atoms, 128 k-points, bands at 5 k-points, spin-polarised): 36 to 53 s each on 16 vCPUs (AMD EPYC).", "PBEsol+U single point, 2 runs (10 atoms, 18 k-points, spin-polarised): 6 to 7 s each on 4 vCPUs.", "PBEsol+U search for the lowest filling of the orbitals (10 atoms, 18 k-points, spin-polarised, light settings): 19 s on 4 vCPUs (AMD EPYC).", "Together these used 26 vCPU-minutes."]}}